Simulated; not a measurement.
{"formula": "La2ZnNiO6", "space_group": "R-3", "property": "electric field gradients and quadrupole couplings", "method": {"name": "r²SCAN+U (U = 2.4 eV on Ni)", "program": "our DFT code", "known_error": "In our tests on 74 crystals, none a known magnet or with a U, 83 quadrupole couplings lay typically 10% from the measured ones, but small ones can be far off, and in four salts with nearly degenerate d orbitals Fe's Mössbauer splittings were mostly 1.6 to 3 times too large."}, "notes": ["The gradients are for atoms at rest. Vzz is the tensor's principal value of largest size. A coupling is the size of eQVzz/h, for the isotope's tabulated quadrupole moment Q (Stone, IAEA, INDC(NDS)-0833, 2021).", "The gradient at Ni is less sure than the known error says. In our repeats of gradients over 0.3 × 10²¹ V/m² that passed our other checks, our DFT code's and VASP's sizes differed by over a quarter at 17 of 48 sites of Ni and 12 of 44 of Ir, against 4% of all others.", "The remaining notes are on the crystal's structure and ground state.", "In a compound of low-spin Fe, Co or Ni without moments, the gap in r²SCAN+U can be too wide as well as too narrow."], "structure": {"cell": {"a": 5.503, "c": 13.16}, "sites": [["La", "6c", 0, 0, 0.2508], ["Zn", "3a", 0, 0, 0], ["Ni", "3b", 0, 0, 0.5], ["O", "18f", 0.0155, 0.4517, 0.2478]], "relaxed_in": "r²SCAN+U (U = 2.4 eV on Ni)", "starting_structure": "a calculated one from the Materials Project"}, "values": {"sites": {"La": {"Vzz_1e21_V_per_m2": 5.84, "asymmetry": 0.0, "Vzz_axis": "along c", "isotope": "139La", "quadrupole_coupling_size_MHz": 29.1, "highest_NQR_line_MHz": 6.23}, "Zn": {"Vzz_1e21_V_per_m2": 0.6, "asymmetry": 0.0, "isotope": "67Zn", "quadrupole_coupling_size_MHz": 1.78, "highest_NQR_line_MHz": 0.535}, "Ni": {"Vzz_1e21_V_per_m2": -0.43, "asymmetry": 0.0, "isotope": "61Ni", "quadrupole_coupling_size_MHz": 1.69, "highest_NQR_line_MHz": 0.843}, "O": {"Vzz_1e21_V_per_m2": 11.3, "asymmetry": 0.05, "isotope": "17O", "quadrupole_coupling_size_MHz": 7.02, "highest_NQR_line_MHz": 2.11}}}, "ground_state": {"method": "r²SCAN+U", "program": "our DFT code", "energy_above_hull_meV_per_atom": 2, "magnetic_order": "none"}, "run_times": {"this_property": ["Our DFT code, r²SCAN+U single point with electric field gradients (10 atoms, 7×7×7 k-mesh): 15 s on 4 vCPUs (AMD EPYC)."]}}